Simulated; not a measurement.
{"formula": "Ga4SnS7", "space_group": "Pc", "property": "relaxed structure and ground state", "method": {"name": "rev-vdW-DF2", "program": "VASP 6.6.1", "in_general": "The crystal is relaxed with density functional theory in VASP, a plane-wave PAW code, using rev-vdW-DF2, a nonlocal van der Waals functional, with spin. DFT starts from a learned potential's guess (PET-MAD or PET-OMat) where that lies near the starting structure, and from the starting structure too where the guess goes far. A few collinear magnetic orders are tried wherever a moment survives, and the relaxation keeps the starting symmetry unless such an order lowers it. All this is at 0 K, for perfectly ordered crystals, without zero-point energy, spin–orbit coupling or a Hubbard U. VASP gives the energies, forces and stresses, and our own optimiser moves the atoms and the cell, with the stress corrected for the finite cutoff."}, "values": {"volume_Å3_per_atom": 23.24, "density_g_per_cm3": 3.7, "formation_energy_eV_per_atom": -0.688, "band_gap_eV": 2.24, "least_direct_gap_eV": 2.43, "magnetic_order": "none"}, "structure": {"cell": {"a": 7.301, "b": 6.389, "c": 12.488, "beta": 106.73}, "sites": [["Ga", "2a", 0, 0.062, 0], ["Ga", "2a", 0.252, 0.4237, 0.5091], ["Ga", "2a", 0.3749, 0.2476, 0.2437], ["Ga", "2a", 0.5067, 0.0741, 0.0024], ["Sn", "2a", 0.8478, 0.3817, 0.1969], ["S", "2a", 0.0918, 0.0664, 0.1938], ["S", "2a", 0.215, 0.244, 0.9257], ["S", "2a", 0.3768, 0.4138, 0.6954], ["S", "2a", 0.4868, 0.2665, 0.4396], ["S", "2a", 0.6111, 0.06, 0.1957], ["S", "2a", 0.7322, 0.2676, 0.9547], ["S", "2a", 0.9592, 0.2745, 0.437]], "relaxed_in": "rev-vdW-DF2", "starting_structure": "a measured one from the Crystallography Open Database", "before_relaxation": {"space_group": "Pc", "cell": {"a": 7.269, "b": 6.361, "c": 12.408, "beta": 106.56}, "sites": [["Ga", "2a", 0, 0.0627, 0], ["Ga", "2a", 0.2514, 0.4225, 0.5097], ["Ga", "2a", 0.3738, 0.2488, 0.2437], ["Ga", "2a", 0.5075, 0.0757, 0.0021], ["Sn", "2a", 0.8498, 0.3801, 0.1976], ["S", "2a", 0.0915, 0.0692, 0.1931], ["S", "2a", 0.2169, 0.2449, 0.9285], ["S", "2a", 0.368, 0.4135, 0.6951], ["S", "2a", 0.4828, 0.2634, 0.4391], ["S", "2a", 0.6094, 0.0647, 0.1948], ["S", "2a", 0.7327, 0.2652, 0.9536], ["S", "2a", 0.9613, 0.2716, 0.4375]]}}, "measured": ["Measured at an unlisted temperature: a = 7.269 Å, b = 6.361 Å, c = 12.408 Å and β = 106.56° (Luo et al., Chemistry of Materials, 2014; COD 4001920). The relaxed volume is 1.4% larger. In the measured cell, the relaxed fractional coordinates put every atom within 0.06 Å of its measured place."], "notes_on_the_results": {"notes": ["Relaxed Ga₄SnS₇: space group Pc, 24 atoms in the primitive cell, 23.24 Å³ per atom, 3.70 g/cm³", "Neighbours: Ga1, Ga2, Ga3 and Ga4 have 4 S at 2.24 to 2.36 Å [GaS₄ tetrahedron, angles 102 to 119°]. Sn has 4 S at 2.68 to 2.99 Å [SnS₄, all to one side, with angles of 78 to 152°]. S1, S5, S6 and S7 have 2 Ga at 2.27 to 2.32 Å (102 to 105° apart) and 1 Sn at 2.68 to 2.99 Å. S2 and S4 have 3 Ga at 2.30 to 2.36 Å. S3 has 2 Ga at 2.24 and 2.25 Å (103° apart). The shortest Ga–Ga distance is 3.50 Å and Ga–Sn 3.53 Å.", "Formation energy: −0.688 eV per atom, from α-Ga (space group Cmce), grey Sn (space group Fd-3m) and orthorhombic S₈ (space group Fddd).", "Magnetism: no moments survive from a start with parallel spins.", "Band gap (rev-vdW-DF2): 2.24 eV, indirect, from the zone-boundary point k = (0.5, 0, 0) to Γ. The least direct gap is 2.43 eV, at Γ. Here k is in the reciprocal axes of the conventional cell."]}, "run_times": {"this_calculation": ["The learned potential PET-MAD, first guess at the structure, which DFT may not use (24 atoms): 11 s on 4 vCPUs (AMD EPYC).", "VASP, rev-vdW-DF2 single point, 2 runs (24 atoms): 2.1 min (36 k-points) and 2.4 min (12 k-points, spin-polarised, light settings) on 32 vCPUs.", "The learned potential PET-OMat, finite-difference Hessian to precondition DFT's relaxation (24 atoms): 17 s on 4 vCPUs (AMD EPYC).", "VASP, rev-vdW-DF2 relaxation (24 atoms, 12 k-points, 4 steps): 3.4 min on 32 vCPUs (AMD EPYC).", "VASP, rev-vdW-DF2 single point with band energies (24 atoms, 24 k-points, bands at 90 k-points): 5.3 min on 32 vCPUs (AMD EPYC).", "Together these used 7.1 vCPU-hours."]}}